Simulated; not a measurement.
{"series": "Permittivity and gap: perovskite SrTiO₃ with n times 2 Er for Ti and 1 O vacancy, in the lowest arrangement found, stress-free", "what_changes": "the share", "about": "These values are gathered from the members' own records, and the series may have further members that aren't given here. A pair of members is compared in the methods that have both. The methods disagree on it if two put it in opposite orders, each by more than any stated margin, and it's otherwise too close to tell if one is within that margin. Signs are counted likewise. A percentage is null where the mean size is within the margin. Agreement between methods doesn't show that they're right.", "quantities": [{"quantity": "1000 over the mean static permittivity", "methods_and_checks": [{"for": ["n = 0"], "about": "DFT in VASP at 0 K, in small ordered cells, from structures that the learned potential PET-MAD proposed. Each functional has its own relaxations. A ferroelectric cell's permittivity is that of one frozen domain. So a dopant or strain that makes it more polar can lower it here, and yet raise it at room temperature, by bringing the Curie point nearer. No such permittivity has a check against measurements. Of the checks against measurements that bear on such cells, r²SCAN+rVV10 passed 2 and missed 2, as the members' records say. Undoped SrTiO₃ is slightly ferroelectric here in r²SCAN+rVV10 and PBEsol, but not in the LDA, so a change that undoes this can raise its permittivity. The real crystal isn't polar even when cold, because of its ions' quantum motion, which is left out here."}, {"for": ["n = 1 in 8 formula units, Sr₈Ti₆Er₂O₂₃", "n = 1 in 4 formula units, Sr₄Ti₂Er₂O₁₁"], "about": "DFT in VASP at 0 K, in small ordered cells, from structures that the learned potential PET-MAD proposed. Each functional has its own relaxations. A ferroelectric cell's permittivity is that of one frozen domain. So a dopant or strain that makes it more polar can lower it here, and yet raise it at room temperature, by bringing the Curie point nearer. No such permittivity has a check against measurements. Of the checks against measurements that bear on such cells, r²SCAN+rVV10 passed 2 and missed 3, as the members' records say. It missed the check of changes with doping and alloying. A doped cell is one arrangement in one shape of cell, either of which can decide the sign of a change. Undoped SrTiO₃ is slightly ferroelectric here in r²SCAN+rVV10 and PBEsol, but not in the LDA, so a change that undoes this can raise its permittivity. The real crystal isn't polar even when cold, because of its ions' quantum motion, which is left out here."}], "members": [{"member": "n = 0", "note": "By formal charges, its ions' shifts give a polarisation in µC/cm² of 8.6 in r²SCAN+rVV10, 13.5 in PBEsol and 0 in the LDA. Its own record lists a doubt.", "r²SCAN+rVV10": 1.5, "PBEsol": 3.1, "LDA": 1.5}, {"member": "n = 1 in 8 formula units, Sr₈Ti₆Er₂O₂₃", "note": "By formal charges, its ions' shifts give a polarisation in µC/cm² of 12.8 in r²SCAN+rVV10, 13.8 in PBEsol and 12.9 in the LDA. Its own record lists a doubt.", "r²SCAN+rVV10": 30.3, "PBEsol": 30.3, "LDA": 27.4}, {"member": "n = 1 in 4 formula units, Sr₄Ti₂Er₂O₁₁", "note": "As the cell repeats, its added Er atoms form endless rows of sites under 4 Å apart. By formal charges, its ions' shifts give a polarisation in µC/cm² of 2.6 in r²SCAN+rVV10, 2.4 in PBEsol and 2.5 in the LDA.", "r²SCAN+rVV10": 45.8, "PBEsol": 45.1, "LDA": 48.4}], "agreement": {"margin": 0.5, "all methods": {"on_each_member's_sign": {"agree": 3, "disagree": 0}, "on_each_pair's_order": {"agree": 3, "disagree": 0}}, "PBEsol against r²SCAN+rVV10": {"on_each_member's_sign": {"agree": 3, "disagree": 0}, "on_each_pair's_order": {"agree": 3, "disagree": 0}, "mean_difference": 0.3, "mean_absolute_difference_as_percent_of_the_mean_size": 3.0, "mean_absolute_difference_in_changes_between_members_as_percent_of_their_mean_size": 5.2}, "LDA against r²SCAN+rVV10": {"on_each_member's_sign": {"agree": 3, "disagree": 0}, "on_each_pair's_order": {"agree": 3, "disagree": 0}, "mean_difference": -0.1, "mean_absolute_difference_as_percent_of_the_mean_size": 7.1, "mean_absolute_difference_in_changes_between_members_as_percent_of_their_mean_size": 12.4}}}, {"quantity": "the permittivity between fields of ±1 MV/cm along the most polarisable axis", "methods_and_checks": [{"for": ["n = 0"], "about": "DFT in VASP at 0 K, in small ordered cells, from structures that the learned potential PET-MAD proposed. Each functional has its own relaxations. Of the checks against measurements that bear on such cells, r²SCAN+rVV10 passed none and missed 1, as the members' records say."}, {"for": ["n = 1 in 8 formula units, Sr₈Ti₆Er₂O₂₃", "n = 1 in 4 formula units, Sr₄Ti₂Er₂O₁₁"], "about": "DFT in VASP at 0 K, in small ordered cells, from structures that the learned potential PET-MAD proposed. Each functional has its own relaxations. Of the checks against measurements that bear on such cells, r²SCAN+rVV10 passed none and missed 1, as the members' records say. A doped cell is one arrangement in one shape of cell, either of which can decide the sign of a change."}], "members": [{"member": "n = 0", "note": "The field switches it in r²SCAN+rVV10 and PBEsol. Its own record lists a doubt.", "r²SCAN+rVV10": 239.0, "PBEsol": 267.0, "LDA": 195.0}, {"member": "n = 1 in 8 formula units, Sr₈Ti₆Er₂O₂₃", "note": "Its own record lists a doubt.", "r²SCAN+rVV10": 40.3, "PBEsol": 39.2, "LDA": 132.0}, {"member": "n = 1 in 4 formula units, Sr₄Ti₂Er₂O₁₁", "note": "As the cell repeats, its added Er atoms form endless rows of sites under 4 Å apart.", "r²SCAN+rVV10": 25.1, "PBEsol": 26.0, "LDA": 23.9}], "agreement": {"margin": 5.8, "all methods": {"on_each_member's_sign": {"agree": 3, "disagree": 0}, "on_each_pair's_order": {"agree": 3, "disagree": 0}}, "PBEsol against r²SCAN+rVV10": {"on_each_member's_sign": {"agree": 3, "disagree": 0}, "on_each_pair's_order": {"agree": 3, "disagree": 0}, "mean_difference": 9.27, "mean_absolute_difference_as_percent_of_the_mean_size": 9.9, "mean_absolute_difference_in_changes_between_members_as_percent_of_their_mean_size": 13.6}, "LDA against r²SCAN+rVV10": {"on_each_member's_sign": {"agree": 3, "disagree": 0}, "on_each_pair's_order": {"agree": 3, "disagree": 0}, "mean_difference": 15.5, "mean_absolute_difference_as_percent_of_the_mean_size": 45.0, "mean_absolute_difference_in_changes_between_members_as_percent_of_their_mean_size": 63.4}}}, {"quantity": "the gap, in eV", "methods_and_checks": [{"for": ["n = 0"], "about": "DFT in VASP at 0 K, in small ordered cells, from structures that the learned potential PET-MAD proposed. Each functional has its own relaxations, but for the hybrids and any G₀W₀, which are on the r²SCAN+rVV10 structures. Of the checks against measurements that bear on such cells, HSE06 passed 1 and missed none, as the members' records say."}, {"for": ["n = 1 in 8 formula units, Sr₈Ti₆Er₂O₂₃", "n = 1 in 4 formula units, Sr₄Ti₂Er₂O₁₁"], "about": "DFT in VASP at 0 K, in small ordered cells, from structures that the learned potential PET-MAD proposed. Each functional has its own relaxations, but for the hybrids and any G₀W₀, which are on the r²SCAN+rVV10 structures. Of the checks against measurements that bear on such cells, HSE06 passed 1 and missed none, as the members' records say. A doped cell is one arrangement in one shape of cell, either of which can decide the sign of a change."}], "members": [{"member": "n = 0", "note": "Its own record lists a doubt.", "r²SCAN+rVV10": 2.38, "PBEsol": 2.12, "LDA": 1.98, "HSE06": 3.49, "dielectric-dependent hybrid": 3.42}, {"member": "n = 1 in 8 formula units, Sr₈Ti₆Er₂O₂₃", "note": "Its own record lists a doubt.", "r²SCAN+rVV10": 3.31, "PBEsol": 2.94, "LDA": 2.88, "HSE06": 4.5, "dielectric-dependent hybrid": 4.81}, {"member": "n = 1 in 4 formula units, Sr₄Ti₂Er₂O₁₁", "note": "As the cell repeats, its added Er atoms form endless rows of sites under 4 Å apart.", "r²SCAN+rVV10": 2.89, "PBEsol": 2.56, "LDA": 2.5, "HSE06": 4.06, "dielectric-dependent hybrid": 4.57}], "agreement": {"margin": 0.02, "all methods": {"on_each_member's_sign": {"agree": 3, "disagree": 0}, "on_each_pair's_order": {"agree": 3, "disagree": 0}}, "PBEsol against r²SCAN+rVV10": {"on_each_member's_sign": {"agree": 3, "disagree": 0}, "on_each_pair's_order": {"agree": 3, "disagree": 0}, "mean_difference": -0.32, "mean_absolute_difference_as_percent_of_the_mean_size": 11.2, "mean_absolute_difference_in_changes_between_members_as_percent_of_their_mean_size": 11.8}, "LDA against r²SCAN+rVV10": {"on_each_member's_sign": {"agree": 3, "disagree": 0}, "on_each_pair's_order": {"agree": 3, "disagree": 0}, "mean_difference": -0.407, "mean_absolute_difference_as_percent_of_the_mean_size": 14.2, "mean_absolute_difference_in_changes_between_members_as_percent_of_their_mean_size": 4.3}, "HSE06 against r²SCAN+rVV10": {"on_each_member's_sign": {"agree": 3, "disagree": 0}, "on_each_pair's_order": {"agree": 3, "disagree": 0}, "mean_difference": 1.16, "mean_absolute_difference_as_percent_of_the_mean_size": 40.4, "mean_absolute_difference_in_changes_between_members_as_percent_of_their_mean_size": 8.6}, "dielectric-dependent hybrid against r²SCAN+rVV10": {"on_each_member's_sign": {"agree": 3, "disagree": 0}, "on_each_pair's_order": {"agree": 3, "disagree": 0}, "mean_difference": 1.41, "mean_absolute_difference_as_percent_of_the_mean_size": 49.2, "mean_absolute_difference_in_changes_between_members_as_percent_of_their_mean_size": 68.8}}}]}